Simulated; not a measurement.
{"formula": "Ca3Hf2ZrN6", "space_group": "C2/m", "property": "orbital make-up of the electronic states", "method": {"name": "r²SCAN, with Löwdin's projections of the states", "program": "our DFT code", "known_error": "In our tests on 61 crystals, our DFT code and VASP agreed within 0.05 eV on a centre and 1 point on a share nine times in ten, but another choice of orbitals often changes a share by 10 to 60% of itself, and typically moves a centre by 0.1 eV, or by 0.3 for an early metal's d and 0.7 for a metal's p."}, "notes": ["Our DFT code projects the states on free atoms' orbitals, made orthogonal by Löwdin's method, and our own script averages over energy, so counts and shares are approximate.", "A shell's centre is the mean energy of the middle 80% of its filled states, over all its element's atoms, and its marks are the means around their 10% and 90% points. Its count includes its share of the bonds, so a formally empty shell has one too.", "What a shell has below the lowest energy that is counted, as in the 2s bands of N, O and F, is left out, so its count can be short.", "Energies are from the valence-band top, and states are counted down to −12 eV. A shell may have gaps between its marks, so its centre is a mean and needn't be a level. Weight in a distant band can pull a mark far out, and the centre too.", "The shares of the highest filled and the lowest empty state are means over any states that are degenerate with them. Those within 0.3 eV can differ, since a flatter band nearby can outweigh that state.", "The rest of the states lies in shells that aren't named, such as most elements' outer s, or in no orbital, as between the atoms. Most metals' empty p shells aren't projected on, so their neighbours' counts and shares take in part of that weight.", "The empty d shell of Ca is projected on for the shares, and not for the counts.", "The d shell of Ca is wide enough to take in part of the neighbours' states, so its weight in the filled states can be too high.", "These states are calculated without spin–orbit coupling, which would split Hf 5d."], "values": {"filled_shells": {"Hf 5d": {"electrons_per_atom": 2.0, "centre_eV": -2.9, "lower_mark_eV": -4.1, "upper_mark_eV": -1.7}, "Zr 4d": {"electrons_per_atom": 2.1, "centre_eV": -2.9, "lower_mark_eV": -4.2, "upper_mark_eV": -1.6}, "N 2p": {"electrons_per_atom": 4.4, "centre_eV": -2.26, "lower_mark_eV": -3.8, "upper_mark_eV": -0.9}}, "shares_within_0.3_eV_of_the_valence_band_top_percent": {"N 2p": 92, "Ca 3d": 2, "Hf 5d": 2, "Zr 4d": 1, "the rest": 3}, "shares_within_0.3_eV_of_the_conduction_band_bottom_percent": {"Ca 3d": 40, "Hf 5d": 29, "Zr 4d": 19, "N 2p": 10, "the rest": 3}, "shares_of_the_highest_filled_state_percent": {"N 2p": 97, "the rest": 3}, "shares_of_the_lowest_empty_state_percent": {"Ca 3d": 42, "Hf 5d": 31, "Zr 4d": 20, "N 2p": 5, "the rest": 2}}, "structure": {"cell": {"a": 5.697, "b": 9.867, "c": 5.901, "beta": 108.77}, "sites": [["Ca", "2a", 0, 0, 0], ["Ca", "4g", 0, 0.3333, 0], ["Hf", "4h", 0, 0.1667, 0.5], ["Zr", "2d", 0, 0.5, 0.5], ["N", "4i", 0.2357, 0, 0.7136], ["N", "8j", 0.2389, 0.3322, 0.7136]], "relaxed_in": "r²SCAN", "starting_structure": "a calculated one from the Alexandria database"}, "ground_state": {"method": "r²SCAN", "program": "our DFT code", "energy_above_hull_meV_per_atom": 1, "magnetic_order": "none"}, "notes_on_the_results": {"notes": ["The remaining notes are on the crystal's structure and ground state.", "At its size, the gap in r²SCAN is typically 20 to 40% too narrow, by our tests, and can be under half the real one."]}, "run_times": {"this_property": ["Our DFT code, r²SCAN single point with density of states, 2 runs (12 atoms, 6×6×6 k-mesh, 1,440-point k-mesh for the density of states): 28 to 32 s each on 16 vCPUs (AMD EPYC).", "Of these, the runs added for the analysis of the shells (methods run: r²SCAN) used 8.5 vCPU-minutes.", "Of these, the runs added for the analysis of the band edges (methods run: r²SCAN) used 7.5 vCPU-minutes.", "A calculation may also rest on runs that weren't added for it."]}}